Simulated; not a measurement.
{"formula": "NaLiHSiB3O8", "space_group": "P2_1/c", "property": "the elastic constants, and the bulk, shear and Young's moduli", "method": {"name": "small strains, starting from the crystal as relaxed in optB86b-vdW", "program": "VASP 6.6.1", "run_in": "optB86b-vdW", "as_run": ["VASP strained the relaxed crystal, in optB86b-vdW."], "in_general": "The cell is strained slightly along each independent direction, its atoms are relaxed, and the elastic constants are read from the stresses, in the ground state's own method and magnetic order. The moduli are Hill's means for a dense polycrystal at 0 K. They say how a perfect crystal gives at first, and nothing of when it yields or breaks. Our DFT code, VASP or ABINIT gives the forces and stresses, and our own scripts fit the constants to them. Outside our DFT code they also relax the atoms, and they correct VASP's stress for its cutoff."}, "notes": ["VASP strained the relaxed crystal, in optB86b-vdW."], "structure": {"cell": {"a": 6.746, "b": 13.864, "c": 7.67, "beta": 124.04}, "sites": [["Na", "4e", 0.0323, 0.0085, 0.2441], ["Li", "4e", 0.4565, 0.1972, 0.1323], ["H", "4e", 0.308, 0.6149, 0.0451], ["Si", "4e", 0.0451, 0.7476, 0.7062], ["B", "4e", 0.2309, 0.1506, 0.6858], ["B", "4e", 0.3202, 0.6495, 0.5814], ["B", "4e", 0.4627, 0.0051, 0.7121], ["O", "4e", 0.0239, 0.1524, 0.7079], ["O", "4e", 0.124, 0.6572, 0.3577], ["O", "4e", 0.1868, 0.2228, 0.5249], ["O", "4e", 0.2456, 0.0509, 0.6172], ["O", "4e", 0.2794, 0.7165, 0.7084], ["O", "4e", 0.3185, 0.546, 0.6452], ["O", "4e", 0.451, 0.1716, 0.8862], ["O", "4e", 0.4674, 0.5912, 0.1585]], "relaxed_in": "optB86b-vdW", "starting_structure": "a measured one from the Crystallography Open Database"}, "values": {"bulk_modulus_in_GPa": 58, "shear_modulus_in_GPa": 36, "Young's_modulus_in_GPa": 90}, "notes_on_the_results": {"notes": ["Elastic constants in GPa (atoms relaxed under strains of about 1%, x along a and y in the plane of a and b): C₁₁ = 123, C₁₂ = 30.7, C₁₃ = 13.8, C₂₂ = 105, C₂₃ = 42.5, C₃₃ = 128, C₄₄ = 34.4, C₅₅ = 41.3, C₆₆ = 29.9, C₁₅ = 4.6, C₂₅ = 2.9, C₃₅ = 16.7, C₄₆ = 12.9.", "A polycrystal, by Hill's mean: bulk modulus 58.0 GPa, shear modulus 36.3 GPa, Young's modulus 90.1 GPa, Poisson's ratio 0.24."]}, "run_times": {"this_calculation": ["The learned potential PET-OMat, finite-difference Hessian to precondition DFT's relaxation, 9 runs (60 atoms): 18 to 60 s each on 4 vCPUs (AMD EPYC), summing to 6.8 min.", "VASP, optB86b-vdW relaxation in a fixed cell for the elastic constants, 9 runs (60 atoms, 40 k-points): from 15 min (2 steps) to 35 min (4 steps) on 32 vCPUs, summing to 3.9 h.", "Together these used 124 vCPU-hours."]}}